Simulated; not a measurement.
{"formula": "BaGa2As2", "space_group": "P2_1/c", "property": "shifts of the vibrations at Γ with pressure", "method": {"name": "harmonic modes at Γ, from force constants by displacements in r²SCAN+rVV10, in cells with 2% less and more volume, with the shape and atoms relaxed", "program": "The DFT code, with our own scripts for the modes and their slopes", "known_error": "In our tests on 14 insulators without moments, half of 62 measured slopes, all under 10 cm⁻¹ per GPa, were met within 0.4, and nine in ten within 1.1."}, "notes": ["A Grüneisen parameter is −d ln ν/d ln V, and a slope is that times the frequency over the bulk modulus, both at zero pressure and 0 K.", "Under 50 cm⁻¹ neither a Grüneisen parameter nor a slope counts as a value, since a small error in the forces can change them much.", "In our tests, two codes' Grüneisen parameters differed by up to 0.15 for lines above 170 cm⁻¹, and mostly by up to 0.4 for those from 90 to 150, and none under 90 was compared. For a line near 90 cm⁻¹ that pressure softens fast, they were −5.9 and −4.4.", "Polar modes are taken at their transverse frequencies.", "The cell's angles change too, so the axes' changes needn't add up to the volume's.", "The remaining notes are on the crystal's structure and ground state.", "The gap in r²SCAN+rVV10 is typically 20 to 30% too narrow, by our tests."], "caution": "The crystal's structure or ground state is in some doubt; see the notes after the results.", "values": {"highest_mode_slope_cm-1_per_GPa": 3.3, "highest_mode_gruneisen_parameter": 0.56, "least_gruneisen_parameter_of_modes_from_50_cm-1": 0.1, "modes": [{"frequency_cm-1": 41, "symmetry": "Ag", "allowed_in": "Raman", "gruneisen_parameter": null, "slope_cm-1_per_GPa": null, "kinetic_energy_and_motion": "Ba 51%, As 33%, Ga 17%"}, {"frequency_cm-1": 46, "symmetry": "Bg", "allowed_in": "Raman", "gruneisen_parameter": null, "slope_cm-1_per_GPa": null, "kinetic_energy_and_motion": "Ba 56%, As 23%, Ga 21%"}, {"frequency_cm-1": 57, "symmetry": "Au", "allowed_in": "infrared", "gruneisen_parameter": 0.1, "slope_cm-1_per_GPa": 0.1, "kinetic_energy_and_motion": "Ba 62%, Ga 20%, As 18%"}, {"frequency_cm-1": 65, "symmetry": "Ag", "allowed_in": "Raman", "gruneisen_parameter": 0.7, "slope_cm-1_per_GPa": 1.0, "kinetic_energy_and_motion": "Ba 48%, As 29%, Ga 23%"}, {"frequency_cm-1": 66, "symmetry": "Au", "allowed_in": "infrared", "gruneisen_parameter": 2.0, "slope_cm-1_per_GPa": 3.0, "kinetic_energy_and_motion": "Ba 87%"}, {"frequency_cm-1": 70, "symmetry": "Ag", "allowed_in": "Raman", "gruneisen_parameter": 1.8, "slope_cm-1_per_GPa": 2.9, "kinetic_energy_and_motion": "Ba 84%"}, {"frequency_cm-1": 72, "symmetry": "Bu", "allowed_in": "infrared", "gruneisen_parameter": 0.8, "slope_cm-1_per_GPa": 1.2, "kinetic_energy_and_motion": "Ba 70%, As 17%"}, {"frequency_cm-1": 72, "symmetry": "Bg", "allowed_in": "Raman", "gruneisen_parameter": 0.8, "slope_cm-1_per_GPa": 1.2, "kinetic_energy_and_motion": "Ba 74%"}, {"frequency_cm-1": 79, "symmetry": "Bg", "allowed_in": "Raman", "gruneisen_parameter": 0.6, "slope_cm-1_per_GPa": 1.0, "kinetic_energy_and_motion": "Ba 73%, As 17%"}, {"frequency_cm-1": 80, "symmetry": "Au", "allowed_in": "infrared", "gruneisen_parameter": 1.8, "slope_cm-1_per_GPa": 3.2, "kinetic_energy_and_motion": "Ba 37%, Ga 34%, As 29%"}, {"frequency_cm-1": 85, "symmetry": "Bu", "allowed_in": "infrared", "gruneisen_parameter": 2.5, "slope_cm-1_per_GPa": 4.9, "kinetic_energy_and_motion": "Ba 65%, Ga 23%"}, {"frequency_cm-1": 87, "symmetry": "Ag", "allowed_in": "Raman", "gruneisen_parameter": 0.8, "slope_cm-1_per_GPa": 1.7, "kinetic_energy_and_motion": "Ga 66%, As 31%"}, {"frequency_cm-1": 91, "symmetry": "Ag", "allowed_in": "Raman", "gruneisen_parameter": 1.9, "slope_cm-1_per_GPa": 4.0, "kinetic_energy_and_motion": "Ba 43%, Ga 34%, As 23%"}, {"frequency_cm-1": 91, "symmetry": "Au", "allowed_in": "infrared", "gruneisen_parameter": 1.7, "slope_cm-1_per_GPa": 3.5, "kinetic_energy_and_motion": "Ga 40%, Ba 33%, As 27%"}, {"frequency_cm-1": 92, "symmetry": "Bg", "allowed_in": "Raman", "gruneisen_parameter": 1.4, "slope_cm-1_per_GPa": 2.9, "kinetic_energy_and_motion": "Ba 36%, Ga 34%, As 30%"}, {"frequency_cm-1": 92, "symmetry": "Bu", "allowed_in": "infrared", "gruneisen_parameter": 1.8, "slope_cm-1_per_GPa": 3.8, "kinetic_energy_and_motion": "Ba 59%, As 23%, Ga 18%"}, {"frequency_cm-1": 97, "symmetry": "Au", "allowed_in": "infrared", "gruneisen_parameter": 1.3, "slope_cm-1_per_GPa": 2.8, "kinetic_energy_and_motion": "Ga 49%, Ba 26%, As 25%"}, {"frequency_cm-1": 99, "symmetry": "Ag", "allowed_in": "Raman", "gruneisen_parameter": 1.8, "slope_cm-1_per_GPa": 4.1, "kinetic_energy_and_motion": "Ba 49%, Ga 34%, As 17%"}, {"frequency_cm-1": 99, "symmetry": "Bg", "allowed_in": "Raman", "gruneisen_parameter": 0.7, "slope_cm-1_per_GPa": 1.5, "kinetic_energy_and_motion": "Ga 72%, As 18%"}, {"frequency_cm-1": 107, "symmetry": "Ag", "allowed_in": "Raman", "gruneisen_parameter": 0.7, "slope_cm-1_per_GPa": 1.7, "kinetic_energy_and_motion": "Ga 52%, As 45%"}, {"frequency_cm-1": 107, "symmetry": "Bg", "allowed_in": "Raman", "gruneisen_parameter": 0.9, "slope_cm-1_per_GPa": 2.2, "kinetic_energy_and_motion": "As 48%, Ga 44%"}, {"frequency_cm-1": 110, "symmetry": "Au", "allowed_in": "infrared", "gruneisen_parameter": 1.2, "slope_cm-1_per_GPa": 3.0, "kinetic_energy_and_motion": "As 48%, Ga 41%"}, {"frequency_cm-1": 111, "symmetry": "Bu", "allowed_in": "infrared", "gruneisen_parameter": 0.8, "slope_cm-1_per_GPa": 2.0, "kinetic_energy_and_motion": "Ga 54%, As 37%"}, {"frequency_cm-1": 113, "symmetry": "Bu", "allowed_in": "infrared", "gruneisen_parameter": 0.8, "slope_cm-1_per_GPa": 2.0, "kinetic_energy_and_motion": "Ga 48%, As 46%"}, {"frequency_cm-1": 116, "symmetry": "Ag", "allowed_in": "Raman", "gruneisen_parameter": 0.6, "slope_cm-1_per_GPa": 1.6, "kinetic_energy_and_motion": "Ga 47%, As 46%"}, {"frequency_cm-1": 119, "symmetry": "Bu", "allowed_in": "infrared", "gruneisen_parameter": 1.2, "slope_cm-1_per_GPa": 3.1, "kinetic_energy_and_motion": "Ga 43%, As 35%, Ba 22%"}, {"frequency_cm-1": 124, "symmetry": "Au", "allowed_in": "infrared", "gruneisen_parameter": 0.5, "slope_cm-1_per_GPa": 1.3, "kinetic_energy_and_motion": "As 63%, Ga 34%"}, {"frequency_cm-1": 125, "symmetry": "Bg", "allowed_in": "Raman", "gruneisen_parameter": 1.0, "slope_cm-1_per_GPa": 2.8, "kinetic_energy_and_motion": "Ga 47%, As 44%"}, {"frequency_cm-1": 130, "symmetry": "Bg", "allowed_in": "Raman", "gruneisen_parameter": 1.1, "slope_cm-1_per_GPa": 3.2, "kinetic_energy_and_motion": "As 42%, Ga 37%, Ba 20%"}, {"frequency_cm-1": 149, "symmetry": "Bu", "allowed_in": "infrared", "gruneisen_parameter": 0.8, "slope_cm-1_per_GPa": 2.9, "kinetic_energy_and_motion": "As 80%, Ga 18%"}, {"frequency_cm-1": 153, "symmetry": "Bg", "allowed_in": "Raman", "gruneisen_parameter": 0.8, "slope_cm-1_per_GPa": 2.9, "kinetic_energy_and_motion": "As 67%, Ga 27%"}, {"frequency_cm-1": 158, "symmetry": "Au", "allowed_in": "infrared", "gruneisen_parameter": 0.7, "slope_cm-1_per_GPa": 2.6, "kinetic_energy_and_motion": "As 66%, Ga 30%"}, {"frequency_cm-1": 163, "symmetry": "Ag", "allowed_in": "Raman", "gruneisen_parameter": 1.0, "slope_cm-1_per_GPa": 3.6, "kinetic_energy_and_motion": "As 74%, Ga 23%"}, {"frequency_cm-1": 172, "symmetry": "Ag", "allowed_in": "Raman", "gruneisen_parameter": 1.12, "slope_cm-1_per_GPa": 4.4, "kinetic_energy_and_motion": "As 75%, Ga 20%; stretches Ga–As"}, {"frequency_cm-1": 175, "symmetry": "Bg", "allowed_in": "Raman", "gruneisen_parameter": 1.32, "slope_cm-1_per_GPa": 5.2, "kinetic_energy_and_motion": "As 67%, Ga 31%; stretches Ga–As"}, {"frequency_cm-1": 176, "symmetry": "Au", "allowed_in": "infrared", "gruneisen_parameter": 1.18, "slope_cm-1_per_GPa": 4.7, "kinetic_energy_and_motion": "As 78%, Ga 20%"}, {"frequency_cm-1": 176, "symmetry": "Bu", "allowed_in": "infrared", "gruneisen_parameter": 1.25, "slope_cm-1_per_GPa": 5.0, "kinetic_energy_and_motion": "As 63%, Ga 36%; stretches Ga–As"}, {"frequency_cm-1": 189, "symmetry": "Bu", "allowed_in": "infrared", "gruneisen_parameter": 1.02, "slope_cm-1_per_GPa": 4.4, "kinetic_energy_and_motion": "As 57%, Ga 41%; stretches Ga–As"}, {"frequency_cm-1": 189, "symmetry": "Au", "allowed_in": "infrared", "gruneisen_parameter": 1.1, "slope_cm-1_per_GPa": 4.7, "kinetic_energy_and_motion": "Ga 52%, As 46%; stretches Ga–As"}, {"frequency_cm-1": 191, "symmetry": "Ag", "allowed_in": "Raman", "gruneisen_parameter": 0.98, "slope_cm-1_per_GPa": 4.2, "kinetic_energy_and_motion": "Ga 50%, As 47%; stretches Ga–As"}, {"frequency_cm-1": 199, "symmetry": "Bg", "allowed_in": "Raman", "gruneisen_parameter": 0.96, "slope_cm-1_per_GPa": 4.3, "kinetic_energy_and_motion": "As 50%, Ga 49%; stretches Ga–As"}, {"frequency_cm-1": 202, "symmetry": "Ag", "allowed_in": "Raman", "gruneisen_parameter": 1.32, "slope_cm-1_per_GPa": 6.0, "kinetic_energy_and_motion": "As 51%, Ga 48%; stretches Ga–As"}, {"frequency_cm-1": 204, "symmetry": "Au", "allowed_in": "infrared", "gruneisen_parameter": 1.16, "slope_cm-1_per_GPa": 5.4, "kinetic_energy_and_motion": "As 56%, Ga 43%; stretches Ga–As"}, {"frequency_cm-1": 205, "symmetry": "Bg", "allowed_in": "Raman", "gruneisen_parameter": 1.23, "slope_cm-1_per_GPa": 5.7, "kinetic_energy_and_motion": "As 72%, Ga 26%; stretches Ga–As"}, {"frequency_cm-1": 208, "symmetry": "Au", "allowed_in": "infrared", "gruneisen_parameter": 0.98, "slope_cm-1_per_GPa": 4.6, "kinetic_energy_and_motion": "Ga 56%, As 44%; stretches Ga–As"}, {"frequency_cm-1": 210, "symmetry": "Bu", "allowed_in": "infrared", "gruneisen_parameter": 1.07, "slope_cm-1_per_GPa": 5.1, "kinetic_energy_and_motion": "As 54%, Ga 45%; stretches Ga–As"}, {"frequency_cm-1": 211, "symmetry": "Bg", "allowed_in": "Raman", "gruneisen_parameter": 1.0, "slope_cm-1_per_GPa": 4.8, "kinetic_energy_and_motion": "Ga 50%, As 49%; stretches Ga–As"}, {"frequency_cm-1": 214, "symmetry": "Ag", "allowed_in": "Raman", "gruneisen_parameter": 1.09, "slope_cm-1_per_GPa": 5.3, "kinetic_energy_and_motion": "As 54%, Ga 46%; stretches Ga–As"}, {"frequency_cm-1": 216, "symmetry": "Bu", "allowed_in": "infrared", "gruneisen_parameter": 0.95, "slope_cm-1_per_GPa": 4.7, "kinetic_energy_and_motion": "Ga 55%, As 45%; stretches Ga–As"}, {"frequency_cm-1": 220, "symmetry": "Bu", "allowed_in": "infrared", "gruneisen_parameter": 0.93, "slope_cm-1_per_GPa": 4.7, "kinetic_energy_and_motion": "Ga 58%, As 42%; stretches Ga–As"}, {"frequency_cm-1": 222, "symmetry": "Au", "allowed_in": "infrared", "gruneisen_parameter": 0.91, "slope_cm-1_per_GPa": 4.6, "kinetic_energy_and_motion": "Ga 64%, As 35%; stretches Ga–As"}, {"frequency_cm-1": 222, "symmetry": "Ag", "allowed_in": "Raman", "gruneisen_parameter": 0.99, "slope_cm-1_per_GPa": 5.0, "kinetic_energy_and_motion": "Ga 51%, As 49%; stretches Ga–As"}, {"frequency_cm-1": 224, "symmetry": "Bg", "allowed_in": "Raman", "gruneisen_parameter": 1.02, "slope_cm-1_per_GPa": 5.2, "kinetic_energy_and_motion": "Ga 57%, As 42%; stretches Ga–As"}, {"frequency_cm-1": 245, "symmetry": "Bu", "allowed_in": "infrared", "gruneisen_parameter": 0.53, "slope_cm-1_per_GPa": 2.9, "kinetic_energy_and_motion": "Ga 80%, As 20%; stretches Ga–As"}, {"frequency_cm-1": 254, "symmetry": "Ag", "allowed_in": "Raman", "gruneisen_parameter": 0.58, "slope_cm-1_per_GPa": 3.3, "kinetic_energy_and_motion": "Ga 82%, As 18%; stretches Ga–As"}, {"frequency_cm-1": 255, "symmetry": "Au", "allowed_in": "infrared", "gruneisen_parameter": 0.55, "slope_cm-1_per_GPa": 3.2, "kinetic_energy_and_motion": "Ga 82%, As 18%; stretches Ga–As"}, {"frequency_cm-1": 257, "symmetry": "Bg", "allowed_in": "Raman", "gruneisen_parameter": 0.56, "slope_cm-1_per_GPa": 3.3, "kinetic_energy_and_motion": "Ga 82%, As 17%; stretches Ga–As"}], "bulk_modulus_GPa": 44, "percent_change_of_axes_for_1_percent_of_volume": {"a": 0.43, "b": 0.4, "c": 0.15}}, "structure": {"cell": {"a": 7.475, "b": 9.888, "c": 7.627, "beta": 115.39}, "sites": [["Ba", "4e", 0.0867, 0.1009, 0.2808], ["Ga", "4e", 0.4378, 0.0137, 0.7593], ["Ga", "4e", 0.4446, 0.7101, 0.8691], ["As", "4e", 0.2351, 0.6805, 0.0488], ["As", "4e", 0.2881, 0.1106, 0.9695]], "relaxed_in": "r²SCAN+rVV10", "starting_structure": "a measured one from the Crystallography Open Database"}, "ground_state": {"method": "r²SCAN+rVV10", "program": "dft", "energy_above_hull_meV_per_atom": 0, "magnetic_order": "none"}, "notes_on_the_results": {"notes": ["A separate calculation of its harmonic spectrum, by frozen waves, found no imaginary mode at its own wavevectors.", "The remaining notes are on the crystal's structure and ground state.", "Learned potentials relaxed some other structures of this formula and put them higher, and DFT didn't calculate them, so one may still be lower."]}, "run_times": {"this_property": ["r²SCAN+rVV10 relaxation in a fixed cell, 7 runs (20 atoms, 90 k-points): from 29 s (3 steps) to 52 s (5 steps) on 16 vCPUs (AMD EPYC), summing to 4.3 min.", "r²SCAN+rVV10 finite-difference Γ-point phonons with their ground state, 3 runs (20 atoms, 45 k-points): 3.4 to 11 min each on 16 vCPUs, summing to 23 min.", "Together these used 7.3 vCPU-hours."]}}